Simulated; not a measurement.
{"material": "amorphous Si₁₃In₁₀As₆S₇₁", "nominal_atomic_percent": {"As": 6.0, "In": 10.0, "S": 71.0, "Si": 13.0}, "how_its_cells_were_made": "A learned potential (a NEP) cooled 6 melts of about 100 atoms (starting temperature 1200 K) at 0.7 K/ps, under 0.3 GPa, and another, PET-MAD, annealed them. VASP, in r²SCAN+rVV10 without spin, then relaxed each glass's atoms and volume at 0 K. The melts were cooled under a load, which was chosen to bring six trial glasses near their measured densities. So fast a quench leaves more disorder than a real glass has, and the composition may really crystallise or unmix.", "cells": 6, "density": {"method": "The volume that VASP's r²SCAN+rVV10 gave after the learned potential's quench.", "known_error": "It was about 4% under the measured density in 32 chalcogenide glasses and films.", "g_per_cm3": 2.65}, "thermal_conductivity": {"method": "Calculated by the harmonic theory of Allen and Feldman, in r²SCAN+rVV10 without spin, by our plane-wave PAW DFT code. That relaxed each cell's atoms again at its volume, to 0.003 eV/Å, and found its force constants by perturbation theory, at 300 eV and Γ. They were interpolated to 4×4×4 wavevectors, with the long-ranged forces of the Born charges. Those forces are left out in cells 2, 4, 5 and 6, where the filled and empty levels at that k-point, which may be a defect's, lie within 0.5 eV, and the levels there are smeared by 0.05 eV. A mode's diffusivity sums its couplings to the others by the heat flux, and we gave that sum's delta function a Gaussian's standard deviation of 0.66 to 0.7 meV, which is four spacings of the lower half of the modes. The modes have Bose–Einstein statistics, and the structure is frozen at every temperature. Anharmonicity, the long free paths of sound waves, any electrons' heat and a film's interfaces are left out.", "known_error": "It usually reads low, and it failed its check on changes. For about 35 chalcogenide glasses and films at room temperature, it gave a median of about 0.75 of the measured value, and 0.6 to 1.15 for eight in ten. Most bulk selenides read about 0.7, as did Ge₂Sb₂Te₅, the best-measured film, while one laboratory's films and two Te-rich glasses mostly read high. It followed the changes among bulk Ge–Ga–Se glasses, but among like tellurides it did worse than assuming none. Other temperatures are unchecked, and many such glasses soften or crystallise below 600 K.", "numerical_tests": "In tests on about ten chalcogenide cells, another k-point moved the value at 300 K by up to 4%, and the recommended 500 eV by about 1% at most. Leaving out the Born charges' forces lowered it by 2 to 6%. VASP's force constants, with our own sum, gave 7% more in one cell. Twice the atoms moved GeSe₂'s by −1 ± 3%.", "cautions": ["Some of these results are doubtful; see the notes after them."], "at_300_k_w_per_m_k": 0.177, "its_standard_error_over_the_cells": 0.005, "by_cell_at_300_k_w_per_m_k": {"1": 0.172, "2": 0.177, "3": 0.161, "4": 0.175, "5": 0.182, "6": 0.195}, "thermal_diffusivity_at_300_k_mm2_per_s": 0.131, "by_temperature_w_per_m_k": {"100 K": 0.147, "150 K": 0.162, "200 K": 0.17, "250 K": 0.174, "300 K": 0.177, "400 K": 0.18, "500 K": 0.181, "600 K": 0.182}, "notes_on_the_results": {"cautions": ["In cells 2, 5 and 6, some interpolated modes away from Γ are imaginary, and are left out."]}}, "minimum_thermal_conductivity": {"method": "Cahill and Pohl's formula, for comparison, with the speeds of sound from Voigt's averages of VASP's r²SCAN+rVV10 elastic constants. For those a learned potential proposed how the ions follow a strain.", "known_error": "It reads high. For about 35 chalcogenides, the value at 300 K was a median 1.3 times the measured one, and 1.1 to 2.1 for eight in ten. Such cells' Young's moduli average about 14% under the measured ones, so the speeds are probably a little low.", "longitudinal_and_transverse_speeds_km_per_s": [2.72, 1.47], "at_300_k_w_per_m_k": 0.35, "at_high_temperature_w_per_m_k": 0.35}, "thermodynamics": {"method": "Our harmonic sums over the same r²SCAN+rVV10 modes of our DFT code, at constant volume.", "known_error": "They weren't checked against measurements. They leave out anharmonicity, expansion, the glass transition and the configurational entropy.", "heat_capacity_j_per_g_k": {"100 K": 0.293, "150 K": 0.384, "200 K": 0.444, "250 K": 0.483, "300 K": 0.509, "400 K": 0.54, "500 K": 0.556, "600 K": 0.565}, "vibrational_entropy_at_300_k_j_per_k_and_mole_of_atoms": 30.8, "zero_point_energy_mev_per_atom": 45.0}, "vibrations": {"method": "Our sums over the same harmonic r²SCAN+rVV10 modes and Allen–Feldman diffusivities of our DFT code, with the cells pooled. A participation ratio is 1 where all atoms share a mode's energy equally.", "known_error": "They weren't checked against measurements. In four cells of various glasses, VASP's wavenumbers agreed within about 5 cm⁻¹ (root mean square). So small a cell describes the lowest band poorly, and overstates a localised mode's participation ratio.", "columns": ["per cent of the modes", "their mean diffusivity in mm²/s", "per cent of the conductivity at 300 K", "their mean participation ratio at Γ", "per cent of the infrared intensity at Γ, by the Born charges of cells 1 and 3"], "by_wavenumber_per_cm": {"0 to 50": [9.5, 0.399, 33.3, 0.37, 0.6], "50 to 100": [16.0, 0.229, 32.0, 0.37, 2.3], "100 to 150": [12.6, 0.146, 15.7, 0.35, 2.9], "150 to 200": [10.3, 0.083, 7.1, 0.29, 3.2], "200 to 250": [9.0, 0.053, 3.8, 0.2, 5.3], "250 to 300": [7.8, 0.044, 2.6, 0.14, 10.6], "300 to 350": [8.4, 0.043, 2.6, 0.1, 14.5], "350 to 400": [6.7, 0.017, 0.7, 0.08, 4.9], "400 to 450": [4.6, 0.009, 0.3, 0.07, 4.1], "450 to 500": [4.9, 0.02, 0.6, 0.07, 15.9], "500 to 550": [4.9, 0.027, 0.7, 0.07, 19.9], "550 to 600": [4.2, 0.029, 0.6, 0.08, 13.8], "600 to 650": [1.1, 0.01, 0.1, 0.05, 1.9]}}, "run_times": ["r²SCAN+rVV10 relaxation, perturbation theory with a field and Allen–Feldman sums in our DFT code, 2 runs (100 atoms): 472 to 495 s each on 16 vCPUs (AMD EPYC).", "r²SCAN+rVV10 relaxation, perturbation theory and Allen–Feldman sums in our DFT code, 4 runs (100 atoms): 412 to 576 s each on 16 vCPUs (AMD EPYC)."]}